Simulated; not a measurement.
{"formula": "Ti3TaNb4", "space_group": "Immm", "property": "Bader charges", "method": {"name": "r²SCAN, with Bader's analysis of the density", "program": "our DFT code", "known_error": "In our tests on over 100 crystals, our DFT code's and VASP's mean charges of an element differed by 0.01 e in the median, and by about 0.3 e at most, in perchlorates, where our DFT code's match a calculation with all the electrons."}, "notes": ["Sites are numbered by element in the order of the structure's list, and are given only where an element's atoms differ by 0.05 e or more.", "A Bader charge is not an oxidation state: in a salt it's usually smaller, and in an alloy it also counts how the atoms share the space.", "Our own script averages the atoms' charges, and gives any maximum of the density on a bond between two like atoms of a non-metal or metalloid to those atoms.", "Electrons between the atoms, as in an electride, count as an atom's unless the density has a maximum there.", "The values leave out spin–orbit coupling.", "The remaining notes are on the crystal's structure and ground state.", "r²SCAN can give a metal moments that are too large, or that the real one lacks, and can choose the wrong order."], "values": {"mean_charges_e": {"Ti": 0.81, "Ta": -0.98, "Nb": -0.36}, "charges_of_unlike_sites_e": {"Ti1": 0.77, "Ti2": 0.83, "Nb1": -0.32, "Nb2": -0.4}, "mean_basin_volumes_Å3": {"Ti": 12.7, "Ta": 23.9, "Nb": 19.9}}, "structure": {"cell": {"a": 4.714, "b": 4.548, "c": 13.23}, "sites": [["Ti", "2a", 0, 0, 0], ["Ti", "4j", 0.5, 0, 0.3763], ["Ta", "2c", 0.5, 0.5, 0], ["Nb", "4i", 0, 0, 0.253], ["Nb", "4j", 0.5, 0, 0.1295]], "relaxed_in": "r²SCAN", "starting_structure": "a calculated one from the Alexandria database"}, "ground_state": {"method": "r²SCAN", "program": "our DFT code", "energy_above_hull_meV_per_atom": 44, "magnetic_order": "ferromagnetic"}, "run_times": {"this_property": ["Our DFT code, r²SCAN single point with Bader charges (8 atoms, 648 k-points, spin-polarised): 59 s on 16 vCPUs (Intel Xeon)."]}}